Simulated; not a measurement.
{"formula": "K2MnPO3F4", "space_group": "P2_1/c", "property": "relaxed structure and formation energy", "method": {"name": "r²SCAN+U (U = 1.7 eV on Mn)", "program": "dft", "known_error": "On oxides and halides with a U in our tests, it missed measured formation enthalpies by 0.03 eV per atom and volumes by 1% on average. Its competing phases and elements may have used any of our builds. Put on one zero, their energies agreed within 0.13 meV per atom in nine of ten, but about one magnetic run in fifty ended in another state."}, "notes": ["The hull is built from a list of measured and predicted phases of these elements, in the same method. Most of those were relaxed by a learned potential and then loosely by DFT, which in a few left the potential's cell as it was.", "The energies of the metals with a U, and of O₂, F₂ and Cl₂, each have a shift that is fitted to measured formation enthalpies.", "In our tests on fluorides of Cr and Co, the method favoured the metal's higher valence by about 0.2 eV per metal atom, which bears on the energy above the hull.", "A label such as K1 counts that element's sites, in the structure's order.", "The formation energy is relative to bcc K, Mn's fitted energy, black P (measured enthalpies usually start from red P or else from white P, which lies higher), O₂'s fitted energy and F₂'s fitted energy.", "In our tests on five chlorides and bromides, the gap in r²SCAN with a U was up to 1.5 eV too narrow. We have tested no fluoride, whose gap may be several eV too narrow.", "r²SCAN+U can choose the wrong magnetic order, or give one to a crystal that really has none."], "caution": "Some of these results are doubtful; see the notes after them.", "values": {"formation_energy_eV_per_atom": -2.785, "energy_above_hull_meV_per_atom": 0, "band_gap_eV": 2.0, "gap_is_direct": true, "least_direct_gap_eV": 2.0, "density_g_per_cm3": 2.8, "volume_Å3_per_atom": 15.54, "magnetic_order": "antiferromagnetic", "kind_of_order_is_decided_in_this_method": true, "net_moment_μB_per_formula_unit": 0.0, "dimensions_of_bonding": 3, "is_polar": false, "nearest_neighbours_Å": {"P–O": 1.48, "P–F": 1.59, "Mn–F": 1.84, "K–F": 2.63}, "neighbours": {"K1": "5 F at 2.63 to 2.97 Å and 3 O (1 at 2.70, 1 at 2.82 and 1 at 3.00 Å) [1 more O at 3.58 Å]", "K2": "7 F at 2.67 to 3.48 Å and 3 O (1 at 2.68, 1 at 2.95 and 1 at 3.06 Å) [2 more F at 4.04 to 4.07 Å]", "Mn1": "4 F (2 at 1.84 and 2 at 2.14 Å) and 2 O at 1.94 Å [MnF₄O₂ octahedron, uneven bonds, angles 86 to 94°]", "Mn2": "4 F (2 at 1.84 and 2 at 2.09 Å) and 2 O at 1.98 Å [MnF₄O₂ octahedron, uneven bonds]", "P": "3 O (1 at 1.48, 1 at 1.52 and 1 at 1.53 Å) and 1 F at 1.59 Å", "O1": "1 P at 1.52 Å, 1 Mn at 1.94 Å (P–O–Mn 134°) and 1 K at 2.70 Å", "O2": "1 P at 1.53 Å, 1 Mn at 1.98 Å (P–O–Mn 123°) and 2 K at 2.95 and 3.06 Å", "O3": "1 P at 1.48 Å and 3 K (1 at 2.68, 1 at 2.82 and 1 at 3.00 Å)", "F1": "1 Mn at 1.84 Å and 4 K (2 at 2.75 to 2.90 and 2 at 3.29 to 3.48 Å)", "F2": "2 Mn at 2.09 and 2.14 Å (125° apart) and 2 K at 2.66 and 2.71 Å", "F3": "1 Mn at 1.84 Å and 3 K (1 at 2.67, 1 at 2.72 and 1 at 2.97 Å)", "F4": "1 P at 1.59 Å and 2 K at 2.63 and 2.99 Å"}, "shortest_distances_of_other_pairs_Å": {"K–P": 3.33, "K–Mn": 3.62, "Mn–Mn": 3.75, "K–K": 4.0}, "lowest_mixture_of_other_formulas": [{"formula": "KMnPO3F3", "space_group": "P2_1/c", "share_of_atoms": 0.409, "formation_energy_eV_per_atom": -2.724, "structure_is_from": "the Materials Project"}, {"formula": "K2MnF5", "space_group": "C2/c", "share_of_atoms": 0.364, "formation_energy_eV_per_atom": -2.996, "structure_is_by_analogy": true}, {"formula": "KPO3", "space_group": "P2_1/c", "share_of_atoms": 0.227, "formation_energy_eV_per_atom": -2.539, "structure_is_from": "the Materials Project"}], "energy_above_that_mixture_meV_per_atom": -4}, "measured": ["The calculation began from the structure of COD 7717884 (doi:10.1039/d4dt02768j).", "Measured: volume 14.96 Å³/atom (293 K, diffraction)."], "structure": {"cell": {"a": 6.78, "b": 7.499, "c": 13.894, "beta": 104.52}, "sites": [["K", "4e", 0.1038, 0.3405, 0.2538], ["K", "4e", 0.4897, 0.251, 0.558], ["Mn", "2a", 0, 0, 0], ["Mn", "2c", 0, 0, 0.5], ["P", "4e", 0.2911, 0.7393, 0.154], ["O", "4e", 0.1468, 0.6026, 0.6259], ["O", "4e", 0.2675, 0.5997, 0.0715], ["O", "4e", 0.3015, 0.6721, 0.2557], ["F", "4e", 0.1134, 0.0558, 0.3964], ["F", "4e", 0.0943, 0.254, 0.0667], ["F", "4e", 0.2332, 0.5026, 0.4546], ["F", "4e", 0.4917, 0.1809, 0.8463]], "relaxed_in": "r²SCAN+U (U = 1.7 eV on Mn)", "before_relaxation": {"source": "a measured one from the Crystallography Open Database", "space_group": "P2_1/c", "cell": {"a": 6.828, "b": 7.402, "c": 14.028, "beta": 111.81}, "sites": [["K", "4e", 0.0535, 0.218, 0.2297], ["K", "4e", 0.48, 0.2345, 0.5319], ["Mn", "2a", 0, 0, 0], ["Mn", "2c", 0, 0, 0.5], ["P", "4e", 0.3229, 0.744, 0.168], ["O", "4e", 0.1561, 0.6076, 0.6403], ["O", "4e", 0.2742, 0.6022, 0.0822], ["O", "4e", 0.3497, 0.6591, 0.2699], ["F", "4e", 0.1057, 0.023, 0.3967], ["F", "4e", 0.118, 0.2469, 0.0573], ["F", "4e", 0.2194, 0.5341, 0.4581], ["F", "4e", 0.4612, 0.1705, 0.8275]]}}, "notes_on_the_results": {"notes": ["DFT reaches this structure both by itself and after a learned potential has taken the relaxation's first steps. No distortion of lower symmetry was looked for, except any that an order of spins or orbitals brings, so the crystal may be unstable against one.", "The crystal's relaxation moved far from the starting structure.", "Through its 2 O and 4 F, each Mn shares corners with 2 Mn (Mn–F–Mn 125°) and 2 P. Through its 3 O and 1 F, P shares corners with 2 Mn. That count leaves out K.", "Occupations of the d shells' natural orbitals, out of 1 for each spin, with U = 1.7 eV on Mn: Mn1, majority 1.00 × 2, 0.99 × 2, 0.38 and minority 0.22, 0.13, 0.08, 0.07, 0.05; Mn2, majority 1.00 × 2, 0.99 × 2, 0.37 and minority 0.22, 0.14, 0.08, 0.07, 0.05.", "The electrons with a U may settle in several states, and this is the lowest that a search found in this cell.", "The band gap is direct, at the zone-boundary point k = (0.5, 0.5, 0). The conduction bands are as low at the zone-boundary point k = (0.5, 0, 0), to within 0.01 eV. Here k is in the reciprocal axes of the conventional cell."]}, "run_times": {"relaxation_and_ground_state": ["The learned potential PET-OMat, first guess at the structure, which DFT may not use (44 atoms): 29 s on 4 vCPUs (AMD EPYC).", "r²SCAN+U single point, 36 runs (spin-polarised): from 11 s (44 atoms, 16 k-points, light settings) to 73 s (44 atoms, 75 k-points) on 16 vCPUs (AMD EPYC), summing to 18 min.", "r²SCAN+U search for the lowest filling of the orbitals, 3 runs (44 atoms, 4 k-points, spin-polarised, light settings): 44 to 93 s each on 4 vCPUs (AMD EPYC), summing to 3.5 min.", "r²SCAN+U relaxation, 5 runs (44 atoms, spin-polarised): from 22 s (16 k-points, 2 steps) to 62 s (18 k-points, 10 steps) on 16 vCPUs (AMD EPYC), summing to 3.5 min.", "r²SCAN+U single point with band energies, 2 runs (44 atoms, 75 k-points, spin-polarised): 91 s (bands at 38 k-points) and 2.0 min (bands at 85 k-points) on 16 vCPUs (AMD EPYC).", "Together these used 7.0 vCPU-hours."]}}